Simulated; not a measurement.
{"series": "A free film of antipolar orthorhombic (Pbca) HfO2 with (100) faces, 6 layers of cations thick, at its crystal's own lattice, with n × (HCl taken up) on each face of the cell", "what_changes": "the number n", "about": "These values are gathered from the members' own records, and the series may have further members that aren't given here. A pair of members is compared in the methods that have both. The methods disagree on it if two put it in opposite orders, each by more than any stated margin, and it's otherwise too close to tell if one is within that margin. Signs are counted likewise. A percentage is null where the mean size is within the margin. Agreement between methods doesn't show that they're right.", "quantities": [{"quantity": "the mean surface energy of its two faces, against free HCl at 0 K, in J/m²", "methods_and_checks": ["Single points, in VASP unless another code is named, on r²SCAN+rVV10 structures that the learned potential PET-MAD searched, at 0 K with static nuclei. One-shot HSE06 is HSE06's energy and levels on r²SCAN+rVV10's orbitals, without self-consistency. It hasn't been checked against measurements. A search with twice the effort, from another seed, found a lower form, by over 0.02 J/m², in 3 of 34 films with an ending or moved ions that keep their phase. The largest gain was 0.09 J/m², or 8% of their mean surface energy. The records give the forms so found, but a film with no such start may have missed as much."], "members": [{"member": "n = 1", "note": "It was cut through a plane of cations, which left at least one face grooved or stepped, with its outer plane only partly filled. Its layers here are equal groups of cations in order of their heights as cut, and one may span two planes. It lies on another cut of the crystal than the one that breaks the fewest bonds, on which it ended higher or left its phase. Like films may lie on either cut, and a difference between them can be mainly due to that. The bare film that its change counts from lies on another cut of the crystal, so that change includes rearranging the film from one cut to the other. The bare film that its change counts from is only metastable, 0.37 J/m² over one that has left the phase, in r²SCAN+rVV10. Its cut leaves two unlike faces.", "r²SCAN+rVV10": 0.987, "r²SCAN": 0.793, "PBEsol": 0.705, "LDA": 0.774, "one-shot HSE06": 0.665, "HSE06": 0.655}, {"member": "n = 2", "note": "The bare film that its change counts from is only metastable, 0.37 J/m² over one that has left the phase, in r²SCAN+rVV10.", "r²SCAN+rVV10": -0.193, "r²SCAN": -0.172, "PBEsol": -0.223, "LDA": -0.502, "one-shot HSE06": -0.099, "HSE06": -0.105}], "agreement": {"margin": 0.02, "all methods": {"on_each_member's_sign": {"agree": 2, "disagree": 0}, "on_each_pair's_order": {"agree": 1, "disagree": 0}}, "r²SCAN against r²SCAN+rVV10": {"on_each_member's_sign": {"agree": 2, "disagree": 0}, "on_each_pair's_order": {"agree": 1, "disagree": 0}, "mean_difference": -0.0865, "mean_absolute_difference_as_percent_of_the_mean_size": 18.2, "mean_absolute_difference_in_changes_between_members_as_percent_of_their_mean_size": 18.2}, "PBEsol against r²SCAN+rVV10": {"on_each_member's_sign": {"agree": 2, "disagree": 0}, "on_each_pair's_order": {"agree": 1, "disagree": 0}, "mean_difference": -0.156, "mean_absolute_difference_as_percent_of_the_mean_size": 26.4, "mean_absolute_difference_in_changes_between_members_as_percent_of_their_mean_size": 21.4}, "LDA against r²SCAN+rVV10": {"on_each_member's_sign": {"agree": 2, "disagree": 0}, "on_each_pair's_order": {"agree": 1, "disagree": 0}, "mean_difference": -0.261, "mean_absolute_difference_as_percent_of_the_mean_size": 44.2, "mean_absolute_difference_in_changes_between_members_as_percent_of_their_mean_size": 8.1}, "one-shot HSE06 against r²SCAN+rVV10": {"on_each_member's_sign": {"agree": 2, "disagree": 0}, "on_each_pair's_order": {"agree": 1, "disagree": 0}, "mean_difference": -0.114, "mean_absolute_difference_as_percent_of_the_mean_size": 35.3, "mean_absolute_difference_in_changes_between_members_as_percent_of_their_mean_size": 35.3}, "HSE06 against r²SCAN+rVV10": {"on_each_member's_sign": {"agree": 2, "disagree": 0}, "on_each_pair's_order": {"agree": 1, "disagree": 0}, "mean_difference": -0.122, "mean_absolute_difference_as_percent_of_the_mean_size": 35.6, "mean_absolute_difference_in_changes_between_members_as_percent_of_their_mean_size": 35.6}}}, {"quantity": "the film's energy over the compound's usual crystal, against free HCl at 0 K, in meV per cation", "methods_and_checks": ["Single points, in VASP unless another code is named, on r²SCAN+rVV10 structures that the learned potential PET-MAD searched, at 0 K with static nuclei. One-shot HSE06 is HSE06's energy and levels on r²SCAN+rVV10's orbitals, without self-consistency. It hasn't been checked against measurements. A search with twice the effort, from another seed, found a lower form, by over 0.02 J/m², in 3 of 34 films with an ending or moved ions that keep their phase. The largest gain was 0.09 J/m², or 8% of their mean surface energy. The records give the forms so found, but a film with no such start may have missed as much."], "members": [{"member": "n = 1", "note": "It was cut through a plane of cations, which left at least one face grooved or stepped, with its outer plane only partly filled. Its layers here are equal groups of cations in order of their heights as cut, and one may span two planes. It lies on another cut of the crystal than the one that breaks the fewest bonds, on which it ended higher or left its phase. Like films may lie on either cut, and a difference between them can be mainly due to that. The bare film that its change counts from lies on another cut of the crystal, so that change includes rearranging the film from one cut to the other. The bare film that its change counts from is only metastable, 0.37 J/m² over one that has left the phase, in r²SCAN+rVV10. Its cut leaves two unlike faces.", "r²SCAN+rVV10": 293.8, "r²SCAN": 261.1, "PBEsol": 235.2, "LDA": 240.6, "one-shot HSE06": 238.7, "HSE06": 236.9}, {"member": "n = 2", "note": "The bare film that its change counts from is only metastable, 0.37 J/m² over one that has left the phase, in r²SCAN+rVV10.", "r²SCAN+rVV10": -28.9, "r²SCAN": -2.9, "PBEsol": -18.8, "LDA": -108.3, "one-shot HSE06": 29.9, "HSE06": 29.1}], "agreement": {"margin": 3.0, "all methods": {"on_each_member's_sign": {"agree": 1, "disagree": 1}, "on_each_pair's_order": {"agree": 1, "disagree": 0}}, "r²SCAN against r²SCAN+rVV10": {"on_each_member's_sign": {"agree": 1, "disagree": 0, "too_close_to_tell": 1}, "on_each_pair's_order": {"agree": 1, "disagree": 0}, "mean_difference": -3.35, "mean_absolute_difference_as_percent_of_the_mean_size": 18.2, "mean_absolute_difference_in_changes_between_members_as_percent_of_their_mean_size": 18.2}, "PBEsol against r²SCAN+rVV10": {"on_each_member's_sign": {"agree": 2, "disagree": 0}, "on_each_pair's_order": {"agree": 1, "disagree": 0}, "mean_difference": -24.3, "mean_absolute_difference_as_percent_of_the_mean_size": 21.3, "mean_absolute_difference_in_changes_between_members_as_percent_of_their_mean_size": 21.3}, "LDA against r²SCAN+rVV10": {"on_each_member's_sign": {"agree": 2, "disagree": 0}, "on_each_pair's_order": {"agree": 1, "disagree": 0}, "mean_difference": -66.3, "mean_absolute_difference_as_percent_of_the_mean_size": 41.1, "mean_absolute_difference_in_changes_between_members_as_percent_of_their_mean_size": 8.1}, "one-shot HSE06 against r²SCAN+rVV10": {"on_each_member's_sign": {"agree": 1, "disagree": 1}, "on_each_pair's_order": {"agree": 1, "disagree": 0}, "mean_difference": 1.85, "mean_absolute_difference_as_percent_of_the_mean_size": 35.3, "mean_absolute_difference_in_changes_between_members_as_percent_of_their_mean_size": 35.3}, "HSE06 against r²SCAN+rVV10": {"on_each_member's_sign": {"agree": 1, "disagree": 1}, "on_each_pair's_order": {"agree": 1, "disagree": 0}, "mean_difference": 0.55, "mean_absolute_difference_as_percent_of_the_mean_size": 35.6, "mean_absolute_difference_in_changes_between_members_as_percent_of_their_mean_size": 35.6}}}, {"quantity": "the film's gap, in eV", "methods_and_checks": ["Single points, in VASP unless another code is named, on r²SCAN+rVV10 structures that the learned potential PET-MAD searched, at 0 K with static nuclei. One-shot HSE06 is HSE06's energy and levels on r²SCAN+rVV10's orbitals, without self-consistency. The crystals' ionisation energies in HSE06, one-shot or self-consistent, against 9 from photoemission on oxides and GaN: 7% off on average (our mark is 10%), and 3 are too large in size; the changes between them are 71% off (mark 50%), and 24 of 27 go the right way. This missed our marks. A search with twice the effort, from another seed, found a lower form, by over 0.02 J/m², in 3 of 34 films with an ending or moved ions that keep their phase. The largest gain was 0.09 J/m², or 8% of their mean surface energy. The records give the forms so found, but a film with no such start may have missed as much. With hydrogen on the faces, the levels depend on which of several nearly tied arrangements is lowest. In 33 of our first 94 watered films with several forms, those within 0.1 eV of each other differed by over 0.5 eV in the vacuum's step, and by up to 1.9 eV, or 30% of an ionisation energy. One-shot gaps are wider than self-consistent ones by 10% in TiO2, 32% in CeO2, and within 5% of them in our other compounds that had both."], "members": [{"member": "n = 1", "note": "It was cut through a plane of cations, which left at least one face grooved or stepped, with its outer plane only partly filled. Its layers here are equal groups of cations in order of their heights as cut, and one may span two planes. It lies on another cut of the crystal than the one that breaks the fewest bonds, on which it ended higher or left its phase. Like films may lie on either cut, and a difference between them can be mainly due to that. The bare film that its change counts from lies on another cut of the crystal, so that change includes rearranging the film from one cut to the other. The bare film that its change counts from is only metastable, 0.37 J/m² over one that has left the phase, in r²SCAN+rVV10. Its cut leaves two unlike faces.", "r²SCAN+rVV10": 4.57, "one-shot HSE06": 5.81, "HSE06": 5.7}, {"member": "n = 2", "note": "The bare film that its change counts from is only metastable, 0.37 J/m² over one that has left the phase, in r²SCAN+rVV10.", "r²SCAN+rVV10": 4.16, "one-shot HSE06": 5.29, "HSE06": 5.12}], "agreement": {"margin": 0.05, "all methods": {"on_each_member's_sign": {"agree": 2, "disagree": 0}, "on_each_pair's_order": {"agree": 1, "disagree": 0}}, "one-shot HSE06 against r²SCAN+rVV10": {"on_each_member's_sign": {"agree": 2, "disagree": 0}, "on_each_pair's_order": {"agree": 1, "disagree": 0}, "mean_difference": 1.18, "mean_absolute_difference_as_percent_of_the_mean_size": 27.1, "mean_absolute_difference_in_changes_between_members_as_percent_of_their_mean_size": 26.8}, "HSE06 against r²SCAN+rVV10": {"on_each_member's_sign": {"agree": 2, "disagree": 0}, "on_each_pair's_order": {"agree": 1, "disagree": 0}, "mean_difference": 1.04, "mean_absolute_difference_as_percent_of_the_mean_size": 23.9, "mean_absolute_difference_in_changes_between_members_as_percent_of_their_mean_size": 41.5}}}, {"quantity": "the crystal's ionisation energy through the film's faces, as their mean, in eV", "methods_and_checks": ["Single points, in VASP unless another code is named, on r²SCAN+rVV10 structures that the learned potential PET-MAD searched, at 0 K with static nuclei. One-shot HSE06 is HSE06's energy and levels on r²SCAN+rVV10's orbitals, without self-consistency. The crystals' ionisation energies in HSE06, one-shot or self-consistent, against 9 from photoemission on oxides and GaN: 7% off on average (our mark is 10%), and 3 are too large in size; the changes between them are 71% off (mark 50%), and 24 of 27 go the right way. This missed our marks. A search with twice the effort, from another seed, found a lower form, by over 0.02 J/m², in 3 of 34 films with an ending or moved ions that keep their phase. The largest gain was 0.09 J/m², or 8% of their mean surface energy. The records give the forms so found, but a film with no such start may have missed as much. With hydrogen on the faces, the levels depend on which of several nearly tied arrangements is lowest. In 33 of our first 94 watered films with several forms, those within 0.1 eV of each other differed by over 0.5 eV in the vacuum's step, and by up to 1.9 eV, or 30% of an ionisation energy. One-shot gaps are wider than self-consistent ones by 10% in TiO2, 32% in CeO2, and within 5% of them in our other compounds that had both."], "members": [{"member": "n = 1", "note": "It was cut through a plane of cations, which left at least one face grooved or stepped, with its outer plane only partly filled. Its layers here are equal groups of cations in order of their heights as cut, and one may span two planes. It lies on another cut of the crystal than the one that breaks the fewest bonds, on which it ended higher or left its phase. Like films may lie on either cut, and a difference between them can be mainly due to that. The bare film that its change counts from lies on another cut of the crystal, so that change includes rearranging the film from one cut to the other. The bare film that its change counts from is only metastable, 0.37 J/m² over one that has left the phase, in r²SCAN+rVV10. Its cut leaves two unlike faces.", "r²SCAN+rVV10": 8.41, "one-shot HSE06": 9.17, "HSE06": 9.17}, {"member": "n = 2", "note": "The bare film that its change counts from is only metastable, 0.37 J/m² over one that has left the phase, in r²SCAN+rVV10.", "r²SCAN+rVV10": 8.88, "one-shot HSE06": 9.64, "HSE06": 9.67}], "agreement": {"margin": 0.05, "all methods": {"on_each_member's_sign": {"agree": 2, "disagree": 0}, "on_each_pair's_order": {"agree": 1, "disagree": 0}}, "one-shot HSE06 against r²SCAN+rVV10": {"on_each_member's_sign": {"agree": 2, "disagree": 0}, "on_each_pair's_order": {"agree": 1, "disagree": 0}, "mean_difference": 0.76, "mean_absolute_difference_as_percent_of_the_mean_size": 8.8, "mean_absolute_difference_in_changes_between_members_as_percent_of_their_mean_size": 0.0}, "HSE06 against r²SCAN+rVV10": {"on_each_member's_sign": {"agree": 2, "disagree": 0}, "on_each_pair's_order": {"agree": 1, "disagree": 0}, "mean_difference": 0.775, "mean_absolute_difference_as_percent_of_the_mean_size": 9.0, "mean_absolute_difference_in_changes_between_members_as_percent_of_their_mean_size": 6.4}}}, {"quantity": "the energy of the change from the bare film, against free HCl at 0 K, in eV for each (HCl taken up)", "methods_and_checks": ["Single points, in VASP unless another code is named, on r²SCAN+rVV10 structures that the learned potential PET-MAD searched, at 0 K with static nuclei. One-shot HSE06 is HSE06's energy and levels on r²SCAN+rVV10's orbitals, without self-consistency. It hasn't been checked against measurements. A search with twice the effort, from another seed, found a lower form, by over 0.02 J/m², in 3 of 34 films with an ending or moved ions that keep their phase. The largest gain was 0.09 J/m², or 8% of their mean surface energy. The records give the forms so found, but a film with no such start may have missed as much."], "members": [{"member": "n = 1", "note": "It was cut through a plane of cations, which left at least one face grooved or stepped, with its outer plane only partly filled. Its layers here are equal groups of cations in order of their heights as cut, and one may span two planes. It lies on another cut of the crystal than the one that breaks the fewest bonds, on which it ended higher or left its phase. Like films may lie on either cut, and a difference between them can be mainly due to that. The bare film that its change counts from lies on another cut of the crystal, so that change includes rearranging the film from one cut to the other. The bare film that its change counts from is only metastable, 0.37 J/m² over one that has left the phase, in r²SCAN+rVV10. Its cut leaves two unlike faces.", "r²SCAN+rVV10": -2.272, "r²SCAN": -2.165, "PBEsol": -2.04, "LDA": -2.288, "one-shot HSE06": -2.122, "HSE06": -2.127}, {"member": "n = 2", "note": "The bare film that its change counts from is only metastable, 0.37 J/m² over one that has left the phase, in r²SCAN+rVV10.", "r²SCAN+rVV10": -2.104, "r²SCAN": -1.874, "PBEsol": -1.782, "LDA": -2.191, "one-shot HSE06": -1.688, "HSE06": -1.687}], "agreement": {"margin": 0.03, "all methods": {"on_each_member's_sign": {"agree": 2, "disagree": 0}, "on_each_pair's_order": {"agree": 1, "disagree": 0}}, "r²SCAN against r²SCAN+rVV10": {"on_each_member's_sign": {"agree": 2, "disagree": 0}, "on_each_pair's_order": {"agree": 1, "disagree": 0}, "mean_difference": 0.168, "mean_absolute_difference_as_percent_of_the_mean_size": 7.7, "mean_absolute_difference_in_changes_between_members_as_percent_of_their_mean_size": 73.2}, "PBEsol against r²SCAN+rVV10": {"on_each_member's_sign": {"agree": 2, "disagree": 0}, "on_each_pair's_order": {"agree": 1, "disagree": 0}, "mean_difference": 0.277, "mean_absolute_difference_as_percent_of_the_mean_size": 12.7, "mean_absolute_difference_in_changes_between_members_as_percent_of_their_mean_size": 53.6}, "LDA against r²SCAN+rVV10": {"on_each_member's_sign": {"agree": 2, "disagree": 0}, "on_each_pair's_order": {"agree": 1, "disagree": 0}, "mean_difference": -0.0515, "mean_absolute_difference_as_percent_of_the_mean_size": 2.4, "mean_absolute_difference_in_changes_between_members_as_percent_of_their_mean_size": 42.3}, "one-shot HSE06 against r²SCAN+rVV10": {"on_each_member's_sign": {"agree": 2, "disagree": 0}, "on_each_pair's_order": {"agree": 1, "disagree": 0}, "mean_difference": 0.283, "mean_absolute_difference_as_percent_of_the_mean_size": 12.9, "mean_absolute_difference_in_changes_between_members_as_percent_of_their_mean_size": 158.3}, "HSE06 against r²SCAN+rVV10": {"on_each_member's_sign": {"agree": 2, "disagree": 0}, "on_each_pair's_order": {"agree": 1, "disagree": 0}, "mean_difference": 0.281, "mean_absolute_difference_as_percent_of_the_mean_size": 12.8, "mean_absolute_difference_in_changes_between_members_as_percent_of_their_mean_size": 161.9}}}, {"quantity": "the mean surface stress, in N/m", "methods_and_checks": ["Single points, in VASP unless another code is named, on r²SCAN+rVV10 structures that the learned potential PET-MAD searched, at 0 K with static nuclei. One-shot HSE06 is HSE06's energy and levels on r²SCAN+rVV10's orbitals, without self-consistency. It hasn't been checked against measurements. A search with twice the effort, from another seed, found a lower form, by over 0.02 J/m², in 3 of 34 films with an ending or moved ions that keep their phase. The largest gain was 0.09 J/m², or 8% of their mean surface energy. The records give the forms so found, but a film with no such start may have missed as much."], "members": [{"member": "n = 1", "note": "It was cut through a plane of cations, which left at least one face grooved or stepped, with its outer plane only partly filled. Its layers here are equal groups of cations in order of their heights as cut, and one may span two planes. It lies on another cut of the crystal than the one that breaks the fewest bonds, on which it ended higher or left its phase. Like films may lie on either cut, and a difference between them can be mainly due to that. The bare film that its change counts from lies on another cut of the crystal, so that change includes rearranging the film from one cut to the other. The bare film that its change counts from is only metastable, 0.37 J/m² over one that has left the phase, in r²SCAN+rVV10. Its cut leaves two unlike faces.", "r²SCAN+rVV10": -1.98}, {"member": "n = 2", "note": "The bare film that its change counts from is only metastable, 0.37 J/m² over one that has left the phase, in r²SCAN+rVV10.", "r²SCAN+rVV10": -2.48}]}]}